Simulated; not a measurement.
{"formula": "UCu5", "space_group": "F-43m", "property": "altermagnetism and spin splitting", "method": {"name": "r²SCAN", "program": "dft", "known_error": "Its classing of a given order agreed with a second analysis for all 137 antiferromagnets in our tests, so it is as sure as the calculated order and structure."}, "notes": ["These values belong to the calculated collinear order, which may well not be the real one, and another order would have others.", "The values leave out spin–orbit coupling.", "The remaining notes are on the crystal's structure and ground state.", "A partly filled 5f shell has several states in r²SCAN, and a calculation can end in one that is up to 0.1 eV per atom above the lowest, with another gap and another ranking of the magnetic orders. In our tests, r²SCAN's volumes for metals with moments on uranium ran from 4% too small to 7% too large.", "The moments on uranium are the spins alone, without the orbital moment, which opposes the spin and is usually as large or larger. The real moments on uranium, and their order, may be quite different, and in many such metals they vanish.", "DFT can miss strong correlation in the 5f bands of uranium, so the real states at the Fermi level may be quite different.", "r²SCAN can give a metal moments that are too large, or that the real one lacks, and can choose the wrong order."], "structure": {"cell": {"a": 7.017}, "sites": [["U", "4a", 0, 0, 0], ["Cu", "4c", 0.25, 0.25, 0.25], ["Cu", "16e", 0.6235, 0.6235, 0.6235]], "relaxed_in": "r²SCAN", "starting_structure": "a calculated one from the Materials Project"}, "values": {"is_altermagnet": false, "largest_spin_moment_within_a_sphere_μB": 2.19}, "measured": ["Measured: ordered moment 0.9 μB (for U, 4.2 K, neutron powder diffraction)."], "ground_state": {"method": "r²SCAN", "program": "dft", "energy_above_hull_meV_per_atom": 22, "magnetic_order": "antiferromagnetic"}, "notes_on_the_results": {"notes": ["In the calculated order, spins are opposed in 2/3 of the U–U pairs at 4.96 Å and in 1/3 at 7.02 Å. The real crystal's pattern can be another.", "It isn't an altermagnet, since a translation takes one spin's atoms to the other's, which makes the two spins' bands the same at every k-point. None of the orders that were searched is one."]}}